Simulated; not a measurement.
{"formula": "Ca3SnTe4", "space_group": "Cmmm", "property": "band gap", "method": {"name": "HSE06, without phonons or spin–orbit coupling, but for the values that name the coupling", "program": "dft", "known_error": "In our tests on 150 semiconductors to which it gave 1 to 4 eV, HSE06 missed the measured gap by 0.3 eV on average, and was up to about 1 eV too narrow in ionic ones."}, "notes": ["HSE06's band edges were sought on its k-mesh, at points where the ground state's bands lie at or near their edges, and where its own levels pointed to a narrower gap. So a place that symmetry doesn't fix is usually taken from those bands, and is only rough.", "The change that spin–orbit coupling makes to the gap is from HSE06 made self-consistent with it.", "In our tests on 16 gaps under 4 eV, HSE06 with the coupling was 0.2 eV narrower than measured on average, and it can be 1 eV narrower in an ionic crystal.", "Coordinates of k are in the reciprocal axes of the conventional cell."], "values": {"band_gap_eV": 2.26, "gap_type": "indirect", "valence_top_at": "near k = (0.59, 0.02, 0)", "conduction_bottom_at": "Γ", "least_direct_gap_eV": 2.33, "least_direct_gap_at": "zone-boundary point k = (0.5, 0.5, 0)", "band_gap_with_spin_orbit_eV": 2.19, "gap_type_with_spin_orbit": "indirect, but nearly direct", "least_direct_gap_with_spin_orbit_eV": 2.22}, "structure": {"cell": {"a": 9.014, "b": 12.731, "c": 4.491}, "sites": [["Ca", "2a", 0, 0, 0], ["Ca", "4f", 0.25, 0.25, 0.5], ["Sn", "2b", 0.5, 0, 0], ["Te", "4h", 0.2492, 0, 0.5], ["Te", "4i", 0, 0.2498, 0]], "relaxed_in": "r²SCAN+rVV10", "starting_structure": "a calculated one from the Alexandria database"}, "ground_state": {"method": "r²SCAN+rVV10", "program": "dft", "energy_above_hull_meV_per_atom": 29, "band_gap_eV": 1.89, "band_gap_with_spin_orbit_eV": 1.83, "magnetic_order": "none"}, "run_times": {"this_property": ["HSE06 single point with band energies, 2 runs (8 atoms): 8 s (16 k-points, bands at 1 k-point) and 17 s (45 k-points, bands at 7 k-points) on 16 vCPUs (AMD EPYC).", "HSE06+SOC single point with band energies (8 atoms, 16 k-points, bands at 1 k-point): 46 s on 16 vCPUs (AMD EPYC).", "Together these used 19 vCPU-minutes."]}}